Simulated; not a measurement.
{"formula": "YAuIn2", "space_group": "Cmcm", "property": "plasma frequency and Fermi velocity", "method": {"name": "r²SCAN", "program": "The DFT code and BoltzTraP2 26.3.1", "known_error": "In our tests on 28 metals, its plasma frequencies missed the measured ones by 13% in the median and were mostly too high, most of all in the magnets Fe and FeSn, at 1.7 and 2.6 times the measured."}, "notes": ["BoltzTraP2 interpolated the bands from 505 irreducible k-points. The sums over the Fermi surface are at 300 K, without spin–orbit coupling. The plasma frequency is Drude's, unscreened. All electrons are taken to have one mean free path λ, which isn't calculated. Correlations that make electrons heavier are left out."], "caution": "The crystal's structure or ground state is in some doubt; see the notes after the results.", "values": {"plasma_frequency_eV": 3.84, "rms_fermi_velocity_1e5_m_per_s": 5.73, "resistivity_times_mean_free_path_1e-16_ohm_m2": 21.2, "lowest_plasma_frequency_eV": 3.46, "highest_plasma_frequency_eV": 4.36, "resistivity_times_mean_free_path_along_best_axis_1e-16_ohm_m2": 15.8, "resistivity_times_mean_free_path_along_worst_axis_1e-16_ohm_m2": 26.1}, "structure": {"cell": {"a": 4.555, "b": 10.878, "c": 7.39}, "sites": [["Y", "4c", 0, 0.078, 0.25], ["Au", "4c", 0, 0.7915, 0.25], ["In", "8f", 0, 0.3705, 0.0479]], "relaxed_in": "r²SCAN", "starting_structure": "a guess, made by putting other elements into a known structure and scaling its cell"}, "ground_state": {"method": "r²SCAN", "program": "dft", "energy_above_hull_meV_per_atom": 47, "magnetic_order": "none"}, "notes_on_the_results": {"notes": ["The plasma frequency is 4.36 eV along b, 3.64 along a and 3.46 along c, with a root mean square of 3.84. On their own k-mesh, these sums have 0.39 states per eV and atom at the Fermi level.", "The resistivity times λ is 15.8 × 10⁻¹⁶ Ω m² along b, 25.0 along a and 26.1 along c, with a harmonic mean of 21.2.", "The remaining notes are on the crystal's structure and ground state.", "Another structure of this formula, one from Alexandria in space group I4/mmm, lies 12 meV per atom below the crystal."]}, "run_times": {"this_property": ["r²SCAN single point with band energies (8 atoms, 240 k-points, bands at 90 k-points): 27 s on 4 vCPUs (Intel Xeon).", "r²SCAN single point with band energies, 4 runs (8 atoms, 240 k-points): from 7 s (bands at 201 k-points) to 10 s (bands at 505 k-points) on 16 vCPUs (AMD EPYC), summing to 33 s.", "BoltzTraP2, band interpolation and Boltzmann transport, 3 runs (8 atoms, 5 bands): from 4 s (90 irreducible k-points) to 6 s (505 irreducible k-points) on 4 vCPUs (AMD EPYC), summing to 15 s.", "Together these used 12 vCPU-minutes."]}}